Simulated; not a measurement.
{"formula": "YAu3Al", "space_group": "P2_1/m", "property": "optical response and colour of a metal", "method": {"name": "r²SCAN", "program": "dft", "known_error": "In our tests on 21 metals, its reflectance near 633 nm missed the measured one by 4 percentage points in the median, but by 19 to 28 in copper, TiN and AuAl₂, and in an earlier test by 38 in VN."}, "notes": ["The spectrum is that of independent particles, without local fields or spin–orbit coupling. The free electrons' damping isn't calculated, but taken as 0.1 eV. The transitions between bands are smeared by 0.1 eV, and their lifetimes, which would smooth peaks and dips, are left out.", "A reflectance is a flat surface's at normal incidence, and the colour is that of its mirror reflection in daylight. They and ε are means over polarisations. The film is free-standing and has that mean ε, and the sunlight is AM1.5G. The sphere is far smaller than the wavelength, and a value for a range is a mean over photon energy.", "r²SCAN puts the filled d bands of Au too high, so any transitions from them begin too low, in a true metal by some tenths of an eV.", "The lowest plasmon is taken as the first energy at which ε₁ rises through zero with an ε₂ under 2, or under 5 if that zero is sharp. The strongest peak of energy loss can lie far higher. Over 8 eV ε₁ often grazes zero, so the plasmon can be many eV wide, and another zero could have counted. Its energy hasn't been tested against measurement."], "values": {"unscreened_plasma_energy_of_free_electrons_eV": 4.38, "least_unscreened_plasma_energy_over_polarisations_eV": 3.55, "polarisation_of_plasmon_and_onset": "in the direction in which the crystal conducts best", "lowest_plasmon_eV": 12.32, "interband_onset_eV": null, "reflectance_percent": {"450 nm": 53, "550 nm": 63, "633 nm": 65, "650 nm": 65}, "permittivity_at_633_nm": {"ε1": -9.2, "ε2": 20}, "interband_ε2": {"0.5 eV": 83, "0.75 eV": 52, "1 eV": 44, "1.25 eV": 36, "1.5 eV": 28, "2 eV": 19, "3 eV": 10, "5 eV": 7.2}, "plasmonic_quality_−ε1/ε2_at_633_nm": 0.47, "colour_CIELAB": {"L*": 83, "a*": -1, "b*": 8, "C*": 8}, "sunlight_absorbed_by_an_opaque_piece_percent": 35, "daylight_through_a_10_nm_film_percent": 27, "width_of_hyperbolic_range_eV": 0.0, "absorption_of_a_small_sphere_in_water_um2_per_um3": {"400 to 700 nm": 20, "700 to 1350 nm": 4.2}, "mean_interband_ε2_from_800_to_2500_nm": 45}, "structure": {"cell": {"a": 6.568, "b": 4.383, "c": 6.978, "beta": 105.37}, "sites": [["Y", "2e", 0.1938, 0.25, 0.1905], ["Au", "2e", 0.0987, 0.25, 0.7366], ["Au", "2e", 0.4803, 0.25, 0.6255], ["Au", "2e", 0.6522, 0.25, 0.0467], ["Al", "2e", 0.7785, 0.25, 0.4366]], "relaxed_in": "r²SCAN", "starting_structure": "a calculated one from the Alexandria database"}, "ground_state": {"method": "r²SCAN", "program": "dft", "energy_above_hull_meV_per_atom": 24, "magnetic_order": "none"}, "notes_on_the_results": {"notes": ["The free electrons' plasma energy is 4.38 eV (4.8 along b, 4.7 at 10° from a and 3.5 nearly perpendicular to the ab plane). The plasmon is given for light polarised in the direction in which the crystal conducts best. That polarisation's ε₁ first rises through zero at 3.65 eV, but with an ε₂ of 7.6 that is too damped to count as a plasmon. The lowest zero that is sharp, or has little loss, is the plasmon at 12.32 eV.", "For light polarised in the direction in which the crystal conducts best, the ε₂ of the transitions between bands is already over 1 at 0.3 eV, the lowest energy that is looked at, so no onset is given. A clear window, in which it stays under 1 just above the plasmon, is looked for only where the plasmon lies under 5 eV.", "At 633 nm, depending on the polarisation, the reflectance runs from 61 to 68%, a contrast of 7 points.", "The absorption of a small sphere of it in water has no strong, clear peak between 0.5 and 5 eV, but rises to 68 μm² per μm³ by 5 eV. The sphere's plasmon needs ε₁ near −3.5 and a small ε₂.", "From 3.66 eV to 4.93 eV, ε₁ is negative for one polarisation and positive for another, and that is the widest of several such stretches. But to count as hyperbolic it has to be larger in size than ε₂ in both, and no such range is 0.05 eV wide. Within that stretch it comes nearest at 4.36 eV, where ε is −2.2 + 7.7i nearly perpendicular to the ab plane and 1.3 + 6.8i at 3° from a."]}, "run_times": {"this_property": ["r²SCAN single point with independent-particle optics (10 atoms, 336 k-points, 168-point k-mesh for the optics, 139 bands, k·p interpolation between the k-points): 62 s on 16 vCPUs (AMD EPYC)."]}}